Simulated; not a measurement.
{"material": "amorphous Al₅₃B₄₇ oxide", "family": "silicate glasses and oxynitrides", "design": {"base": "Al", "second": "B", "second_percent": 47, "third": null, "third_percent": 0, "fourth": null, "fourth_percent": 0, "nitrogen": 0}, "nominal_atomic_percent": {"Al": 21.2, "B": 18.8, "O": 60.0}, "method": "One cell of this glass, which learned potentials quenched from the melt and DFT then relaxed. One cell's values scatter about the glass's. Springs kept the hot anions from pairing. So fast a quench leaves more disorder than a real glass has, and the composition may really crystallise or unmix. VASP then calculated the cells in r²SCAN+rVV10 at one k-point, without spin. A cell counts as relaxed if no force is over 0.15 eV/Å. A learned potential proposes how the ions follow a strain or a field, and directions in which it slides are pinned. That can leave one cell's modulus a fifth too high. The moduli are Voigt's averages, an upper bound. Neighbours are counted within 1.32 times the cation's usual distance to its three nearest anions, and their means are over the cations. The mean bond length averages each kind of bond's median. The formation energy is from the elements' crystals and molecules, whose runs had their own cutoff and k-meshes, with no correction. The electrons' responses are plain r²SCAN's. The spectrum is of independent electrons on a finer mesh, with the empty bands raised by HSE06's shift. Tauc's line is fitted where α is 30,000 to 200,000 per cm, and no gap is given where it ends well below the cells' lowest transitions. The index is at 633 nm, from ε∞ in a finite field, with that spectrum's dispersion.", "check_against_measurements": {"summary": "Against measurements on dense films and bulk glasses of oxides and oxynitrides, this method's mean error, and its root-mean-square error in a change, were: density 1% low and 5% (45 cases); Young's modulus 18% low and 21% (29 cases); index 1% high and 3% (34 cases); dielectric constant κ 3% low and 37% (76 cases); Tauc gap 13% low and 23% (31 cases, and 1 with no value). Over amorphous materials of all sorts, they were 1% high and 2% for 50 bond lengths, and 1% high and 13% for 53 coordination numbers. No formation energy or thermal conductivity was compared.", "properties": {"density": {"bar": "met", "least_change_taken_as_resolved": "12%"}, "Young's modulus": {"bar": "missed, with an error in a change of 21% (23% among films), against a bar of 11% and 64% for predicting no change", "least_change_taken_as_resolved": "26%"}, "refractive index": {"bar": "missed, with an error in a change of 4.1% among films, against a bar of 3.5% and 19% for predicting no change", "least_change_taken_as_resolved": "7%"}, "dielectric constant κ": {"bar": "missed, with an error in a change of 37% (45% among films), against a bar of 15% and 90% for predicting no change", "least_change_taken_as_resolved": "57%"}, "Tauc gap": {"bar": "missed, with an error in a change of 23%, against a bar of 9% and 39% for predicting no change", "least_change_taken_as_resolved": "26%"}, "mean bond length": {"bar": "missed, with an error in a change of 2.7% among films, against a bar of 2% and 22% for predicting no change", "least_change_taken_as_resolved": "4%"}, "mean coordination number": {"bar": "missed, with an error in a change of 13% (15% among films), against a bar of 10% and 69% for predicting no change", "least_change_taken_as_resolved": "17%"}}}, "atoms_in_the_cell": {"Al": 21, "B": 19, "O": 60}, "density_g_per_cm3": 2.651, "youngs_modulus_gpa": 96.631, "mean_coordination": 3.95, "mean_bond_length_angstrom": 1.66, "formation_energy_ev_per_atom": -2.879, "static_dielectric_constant": 6.042, "refractive_index": 1.598, "tauc_gap_ev": 6.694, "bulk_modulus_gpa": 78.589, "shear_modulus_gpa": 37.307, "electronic_dielectric_constant": 2.523, "hse06_gap_between_levels_at_gamma_ev": 5.836, "failures": [], "structure_from_the_learned_potential": {"cubic_cell_side_angstrom": 10.282, "positions_angstrom": {"Al": [[6.524, 3.932, 7.73], [6.682, 6.962, 6.139], [1.072, 9.711, 9.576], [3.757, 1.286, 0.634], [3.924, 5.412, 6.968], [9.658, 2.809, 8.733], [2.157, 2.457, 8.43], [2.211, 8.555, 4.202], [2.001, 6.424, 0.264], [7.046, 6.989, 3.314], [6.479, 9.585, 7.584], [8.079, 1.629, 6.15], [4.295, 7.677, 2.217], [6.463, 8.701, 0.619], [2.84, 2.307, 3.112], [8.133, 7.789, 8.839], [0.661, 0.527, 2.276], [1.505, 7.744, 7.012], [0.584, 0.591, 7.207], [2.699, 5.585, 3.119], [4.311, 4.024, 9.501]], "B": [[2.02, 4.802, 8.297], [9.943, 5.113, 0.783], [7.67, 9.352, 4.919], [0.573, 6.5, 4.862], [8.409, 5.346, 7.844], [5.862, 4.484, 1.73], [7.632, 5.913, 0.828], [9.213, 5.261, 3.772], [5.995, 1.512, 9.191], [9.143, 2.727, 3.559], [4.217, 8.351, 6.42], [9.843, 2.795, 1.165], [9.992, 9.757, 4.565], [3.103, 1.656, 5.87], [9.128, 9.479, 0.432], [3.283, 8.856, 10.269], [5.496, 2.283, 5.596], [5.424, 2.454, 3.055], [5.03, 5.571, 4.544]], "O": [[4.331, 6.2, 3.549], [2.189, 8.062, 9.904], [5.384, 0.877, 10.236], [2.879, 10.154, 10.151], [2.975, 6.51, 1.666], [4.412, 4.746, 5.409], [5.15, 5.031, 8.208], [2.741, 1.45, 4.607], [6.949, 8.199, 4.744], [7.505, 7.066, 0.176], [6.699, 5.613, 1.84], [2.665, 5.159, 9.554], [6.749, 0.94, 8.198], [0.871, 3.853, 8.492], [0.135, 9.906, 0.899], [1.65, 6.781, 4.006], [10.264, 10.198, 5.755], [8.842, 2.033, 4.621], [2.105, 1.348, 1.844], [2.169, 1.49, 6.885], [7.337, 0.019, 5.858], [7.516, 8.11, 7.168], [8.709, 6.429, 3.318], [4.937, 4.424, 0.807], [6.361, 5.901, 4.613], [9.806, 2.028, 2.441], [5.816, 2.891, 9.027], [9.388, 8.962, 9.455], [2.868, 8.372, 5.916], [4.848, 9.422, 6.848], [8.001, 9.549, 1.106], [10.216, 5.306, 4.724], [0.332, 6.251, 0.635], [1.16, 9.236, 7.849], [8.843, 4.027, 3.308], [7.348, 5.475, 6.939], [0.291, 3.949, 1.195], [0.795, 9.626, 3.642], [6.06, 8.018, 2.259], [4.418, 1.948, 2.271], [8.757, 9.476, 4.077], [9.248, 2.299, 0.103], [2.973, 3.938, 7.611], [6.11, 3.57, 2.73], [2.45, 3.942, 3.238], [9.117, 6.337, 8.349], [3.267, 2.557, 9.788], [4.805, 7.079, 6.501], [0.316, 7.45, 5.771], [0.892, 1.21, 8.939], [4.366, 2.041, 6.301], [8.339, 3.998, 8.27], [8.585, 4.985, 0.619], [3.425, 8.874, 3.095], [6.594, 8.813, 9.177], [2.164, 6.102, 7.416], [9.392, 1.741, 7.322], [4.448, 8.421, 0.507], [5.623, 1.908, 4.288], [6.623, 2.786, 6.271]]}}, "structure_relaxed_by_dft": {"cubic_cell_side_angstrom": 10.275, "positions_angstrom": {"Al": [[6.52, 3.935, 7.73], [6.673, 6.963, 6.135], [1.066, 9.704, 9.576], [3.749, 1.288, 0.637], [3.912, 5.399, 6.955], [9.652, 2.793, 8.728], [2.15, 2.452, 8.422], [2.21, 8.555, 4.194], [2.008, 6.417, 0.266], [7.058, 6.991, 3.31], [6.48, 9.587, 7.571], [8.066, 1.633, 6.157], [4.307, 7.671, 2.217], [6.449, 8.702, 0.611], [2.835, 2.302, 3.107], [8.128, 7.798, 8.827], [0.661, 0.528, 2.279], [1.495, 7.739, 7.007], [0.575, 0.581, 7.207], [2.713, 5.585, 3.114], [4.312, 4.025, 9.509]], "B": [[2.005, 4.798, 8.284], [9.944, 5.101, 0.78], [7.651, 9.355, 4.914], [0.576, 6.486, 4.853], [8.407, 5.347, 7.847], [5.867, 4.489, 1.731], [7.639, 5.918, 0.82], [9.207, 5.252, 3.767], [6.001, 1.513, 9.198], [9.129, 2.719, 3.565], [4.212, 8.345, 6.411], [9.831, 2.778, 1.168], [9.978, 9.75, 4.566], [3.089, 1.65, 5.868], [9.11, 9.491, 0.43], [3.286, 8.853, 10.264], [5.486, 2.283, 5.597], [5.425, 2.447, 3.052], [5.051, 5.557, 4.539]], "O": [[4.346, 6.194, 3.546], [2.185, 8.058, 9.911], [5.381, 0.876, 10.24], [2.881, 10.152, 10.14], [2.994, 6.504, 1.658], [4.432, 4.732, 5.406], [5.129, 5.018, 8.2], [2.722, 1.451, 4.601], [6.933, 8.198, 4.74], [7.515, 7.076, 0.175], [6.709, 5.617, 1.838], [2.663, 5.149, 9.548], [6.758, 0.943, 8.201], [0.856, 3.845, 8.485], [0.132, 9.904, 0.904], [1.659, 6.773, 3.995], [10.249, 10.167, 5.766], [8.826, 2.032, 4.633], [2.104, 1.348, 1.834], [2.159, 1.476, 6.886], [7.32, 0.027, 5.859], [7.527, 8.112, 7.15], [8.72, 6.432, 3.31], [4.937, 4.444, 0.808], [6.381, 5.896, 4.608], [9.798, 2.013, 2.447], [5.826, 2.899, 9.041], [9.377, 8.976, 9.441], [2.86, 8.368, 5.907], [4.847, 9.415, 6.842], [7.975, 9.572, 1.095], [10.214, 5.287, 4.719], [0.345, 6.24, 0.648], [1.161, 9.225, 7.852], [8.834, 4.019, 3.301], [7.328, 5.482, 6.953], [0.291, 3.932, 1.192], [0.796, 9.627, 3.644], [6.069, 8.016, 2.257], [4.415, 1.942, 2.265], [8.742, 9.474, 4.071], [9.229, 2.291, 0.104], [2.953, 3.933, 7.591], [6.109, 3.568, 2.728], [2.471, 3.942, 3.23], [9.116, 6.341, 8.351], [3.271, 2.555, 9.772], [4.799, 7.068, 6.492], [0.316, 7.442, 5.758], [0.881, 1.21, 8.94], [4.353, 2.039, 6.302], [8.34, 3.992, 8.26], [8.583, 4.979, 0.604], [3.43, 8.867, 3.09], [6.579, 8.807, 9.16], [2.156, 6.105, 7.412], [9.385, 1.733, 7.316], [4.457, 8.414, 0.504], [5.613, 1.906, 4.289], [6.613, 2.788, 6.274]]}}, "run_times": ["melt and quench on the learned potential PET-MAD-S 1.6 (with VASP's single points, to correct its pressure), 5 runs (100 atoms): 6,169 to 6,778 s each on 4 vCPUs (AMD EPYC).", "r²SCAN+rVV10 relaxation in VASP, 6 runs (100 atoms): 198 to 457 s each on 16 vCPUs (AMD EPYC, Intel Xeon).", "r²SCAN response to a field in VASP, 4 runs (100 atoms): 452 to 1,202 s each on 16 vCPUs (AMD EPYC, Intel Xeon).", "r²SCAN+rVV10 force constants in VASP, 4 runs (100 atoms): 492 to 519 s each on 16 vCPUs (AMD EPYC).", "r²SCAN+rVV10 elastic constants in VASP, 6 runs (100 atoms): 576 to 943 s each on 16 vCPUs (AMD EPYC, Intel Xeon).", "HSE06 levels in VASP, 4 runs (100 atoms): 79 to 107 s each on 16 vCPUs (AMD EPYC, Intel Xeon).", "r²SCAN optical spectrum in VASP, 4 runs (100 atoms): 227 to 477 s each on 16 vCPUs (AMD EPYC, Intel Xeon).", "melt and quench on the learned potential PET-MAD-S 1.6 (100 atoms): 5,126 s on 4 vCPUs (Intel Xeon)."]}